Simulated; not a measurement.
{"formula": "RbTlCl2", "space_group": "P4/mmm", "property": "band gap", "method": {"name": "HSE06, without phonons or spin–orbit coupling, but for the values that name the coupling", "program": "dft", "known_error": "In our tests on ten halides of Tl or Pb, HSE06 without spin–orbit coupling missed the measured gap by 0.3 eV on average, either way."}, "notes": ["The change that spin–orbit coupling makes to the gap is from HSE06 made self-consistent with it.", "In our tests on five halides of Tl or Pb, HSE06's gap with the coupling was 0.4 to 1.0 eV narrower than the measured one."], "structure": {"cell": {"a": 5.429, "c": 3.83}, "sites": [["Rb", "1a", 0, 0, 0], ["Tl", "1c", 0.5, 0.5, 0], ["Cl", "2e", 0, 0.5, 0.5]], "relaxed_in": "r²SCAN+rVV10", "starting_structure": "a calculated one from the Alexandria database"}, "values": {"band_gap_eV": 3.0, "gap_type": "indirect", "valence_top_at": "M", "conduction_bottom_at": "Z", "least_direct_gap_eV": 3.6, "least_direct_gap_at": "Z", "band_gap_with_spin_orbit_eV": 2.69, "least_direct_gap_with_spin_orbit_eV": 3.28}, "ground_state": {"method": "r²SCAN+rVV10", "program": "dft", "energy_above_hull_meV_per_atom": 1, "band_gap_eV": 2.59, "band_gap_with_spin_orbit_eV": 2.25, "magnetic_order": "none"}, "run_times": {"this_property": ["HSE06 single point with band energies, 2 runs (4 atoms, bands at 2 k-points): 7 s (45 k-points) and 9 s (108 k-points) on 16 vCPUs (Intel Xeon).", "HSE06+SOC single point with band energies (4 atoms, 45 k-points, bands at 2 k-points): 23 s on 16 vCPUs (Intel Xeon).", "Together these used 10 vCPU-minutes."]}}